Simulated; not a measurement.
{"formula": "La5FeAg2", "space_group": "Pbam", "property": "relaxed structure and formation energy", "method": {"name": "r²SCAN", "program": "dft", "known_error": "On magnetic metals in our tests, it missed measured formation enthalpies by 0.08 eV per atom and volumes by 2% on average. Its competing phases and elements may have used any of our builds. Put on one zero, their energies agreed within 0.13 meV per atom in nine of ten, but about one magnetic run in fifty ended in another state."}, "notes": ["A learned potential took the relaxation's first steps, and DFT finished it. No distortion of lower symmetry was looked for, except any that an order of spins or orbitals brings, so the crystal may be unstable against one.", "The hull is built from a list of measured and predicted phases of these elements, in the same method. Most of those were relaxed by a learned potential and then loosely by DFT, which in a few left the potential's cell as it was.", "In our tests the cohesive energies of 22 transition metals missed by 0.4 eV per atom on average, and a compound carries its elements' errors in proportion.", "The states at the Fermi level are averaged over about 0.1 eV.", "A label such as La1 counts that element's sites, in the structure's order.", "The formation energy is relative to double hcp La, ferromagnetic bcc Fe and fcc Ag.", "Our list of phases has no other structure of this formula, so none was compared.", "r²SCAN puts the magnetic metals Cr, Fe and Co too low in energy beside many of their compounds, so one that has been made can seem unstable, most of all where that element is among its competing phases. In our tests, the formation energies of CoSb, Co₂P, Zr₂Co, HfCo₂, FeGe, FeSi and Cr₃Si lay about 0.1 to 0.2 eV per atom above measured ones, but those of Pt's alloys with Cr or Fe (CrPt₃, FePt, FePt₃ and Fe₃Pt) lay about as far below.", "r²SCAN can give a metal moments that are too large, or that the real one lacks, and can choose the wrong order."], "caution": "Some of these results are doubtful; see the notes after them.", "structure": {"cell": {"a": 8.037, "b": 11.78, "c": 4.972}, "sites": [["La", "2a", 0, 0, 0], ["La", "4g", 0.1304, 0.3116, 0], ["La", "4h", 0.1853, 0.5777, 0.5], ["Fe", "2c", 0, 0.5, 0], ["Ag", "4h", 0.0833, 0.8398, 0.5]], "relaxed_in": "r²SCAN", "before_relaxation": {"source": "a calculated one from the Alexandria database", "space_group": "Pbam", "cell": {"a": 9.257, "b": 12.399, "c": 4.183}, "sites": [["La", "2a", 0, 0, 0], ["La", "4g", 0.1322, 0.3061, 0], ["La", "4h", 0.1753, 0.571, 0.5], ["Fe", "2c", 0, 0.5, 0], ["Ag", "4h", 0.0848, 0.8251, 0.5]]}}, "values": {"formation_energy_eV_per_atom": -0.062, "energy_above_hull_meV_per_atom": 73, "cohesive_energy_eV_per_atom": 3.82, "band_gap_eV": 0.0, "states_at_fermi_level_per_eV_per_atom": 0.82, "unenhanced_sommerfeld_coefficient_mJ_per_K2_per_mol_of_atoms": 1.94, "density_g_per_cm3": 6.82, "volume_Å3_per_atom": 29.42, "magnetic_order": "antiferromagnetic", "kind_of_order_is_decided_in_this_method": true, "net_moment_μB_per_formula_unit": 0.0, "dimensions_of_bonding": 3, "is_polar": false, "nearest_neighbours_Å": {"La–Fe": 2.45, "La–Ag": 3.19}, "neighbours": {"La1": "4 Ag at 3.19 Å and 8 La (4 at 3.66, 2 at 3.71 and 2 at 3.82 Å)", "La2": "1 Fe at 2.45 Å, 4 Ag (2 at 3.40 and 2 at 3.51 Å) and 8 La at 3.71 to 4.03 Å", "La3": "2 Fe at 3.04 Å, 3 Ag (1 at 3.19, 1 at 3.34 and 1 at 3.36 Å) and 9 La at 3.50 to 4.03 Å", "Fe": "6 La (2 at 2.45 and 4 at 3.04 Å, the nearest two 180° apart)", "Ag": "9 La at 3.19 to 3.51 Å"}, "lowest_mixture_of_other_formulas": [{"formula": "La2Ag", "space_group": "Pnma", "share_of_atoms": 0.75, "formation_energy_eV_per_atom": -0.181, "structure_is_by_analogy": true}, {"formula": "Fe", "share_of_atoms": 0.125}, {"formula": "La", "share_of_atoms": 0.125}], "energy_above_that_mixture_meV_per_atom": 73}, "notes_on_the_results": {"notes": ["The crystal's relaxation moved far from the starting structure."]}, "run_times": {"relaxation_and_ground_state": ["The learned potential PET-OMat, first guess at the structure, which DFT may not use (16 atoms): 8 s on 4 vCPUs (AMD EPYC).", "r²SCAN single point, 2 runs (16 atoms): 37 s (108 k-points, light settings) and 61 s (20 k-points, spin-polarised) on 4 vCPUs (AMD EPYC).", "r²SCAN single point, 26 runs (spin-polarised): from 15 s (16 atoms, 96 k-points, light settings) to 2.7 min (32 atoms, 120 k-points) on 16 vCPUs, summing to 30 min.", "r²SCAN relaxation, 5 runs (spin-polarised): from 42 s (16 atoms, 96 k-points, 4 steps) to 4.1 min (32 atoms, 63 k-points, 6 steps) on 16 vCPUs, summing to 10 min.", "r²SCAN single point with band energies (32 atoms, 120 k-points, bands at 77 k-points, spin-polarised): 7.2 min on 16 vCPUs (AMD EPYC).", "Together these used 13 vCPU-hours."]}}